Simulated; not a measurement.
{"series": "Single impacts of Ar at 25 eV on TiN(111), with a full layer of NH in the places of the next N, along the normal", "what_changes": "the aim", "about": "These values are gathered from the members' own records, and the series may have further members that aren't given here. A pair of members is compared in the methods that have both. The methods disagree on it if two put it in opposite orders, each by more than any stated margin, and it's otherwise too close to tell if one is within that margin. Signs are counted likewise. A percentage is null where the mean size is within the margin. Agreement between methods doesn't show that they're right.", "quantities": [{"quantity": "the share of its energy that the projectile takes away, in %", "methods_and_checks": ["Each value is from one trajectory of a neutral atom into a slab at rest, by Born–Oppenheimer dynamics in VASP in the functional that is named. It hasn't been checked against measurements. The periodic cells are small, which can change what leaves and the damage. Such cells were tested against much larger ones with Ar, on a learned potential. Where either cell lost an atom off its top, both lost as many in about 70%. The counts of broken bonds differed by 28% of their mean. Bonds are judged by distance."], "members": [{"member": "a point 0.1 Å from the highest Ti atom", "note": "In r²SCAN: The Ar is reflected, and keeps 3.46 eV (13.8% of its energy). Nothing else leaves within 544 fs. No bond is left broken or new. Its own record lists a doubt.", "r²SCAN": 13.8}, {"member": "point 1 of an evenly scattered sequence", "note": "In r²SCAN: The Ar is reflected, and keeps 3.77 eV (15.1% of its energy). Nothing else leaves within 237 fs. No bond is left broken or new.", "r²SCAN": 15.1}]}, {"quantity": "the projectile's greatest depth beneath the host's highest atom, in Å", "methods_and_checks": ["Each value is from one trajectory of a neutral atom into a slab at rest, by Born–Oppenheimer dynamics in VASP in the functional that is named. It hasn't been checked against measurements."], "members": [{"member": "a point 0.1 Å from the highest Ti atom", "note": "Its own record lists a doubt.", "r²SCAN": -0.38}, {"member": "point 1 of an evenly scattered sequence", "r²SCAN": -0.18}]}, {"quantity": "the greatest kinetic energy of any of the slab's atoms, in eV", "methods_and_checks": ["Each value is from one trajectory of a neutral atom into a slab at rest, by Born–Oppenheimer dynamics in VASP in the functional that is named. It hasn't been checked against measurements."], "members": [{"member": "a point 0.1 Å from the highest Ti atom", "note": "Its own record lists a doubt.", "r²SCAN": 8.93}, {"member": "point 1 of an evenly scattered sequence", "r²SCAN": 5.09}]}, {"quantity": "the potential energy at the step with the greatest force on the projectile, in eV", "methods_and_checks": ["Single points in VASP on structures from one r²SCAN trajectory for each member, counted from the slab at rest and the projectile far away. All the methods share those structures, and what an impact leaves is partly chance, so their agreement doesn't make a jump between members a trend. No such energy has been checked against a measurement."], "members": [{"member": "a point 0.1 Å from the highest Ti atom", "note": "Its own record lists a doubt.", "r²SCAN": 17.07, "r²SCAN+rVV10": 16.83, "PBEsol": 15.87, "RPBE": 17.88}, {"member": "point 1 of an evenly scattered sequence", "r²SCAN": 16.96, "r²SCAN+rVV10": 16.71, "PBEsol": 15.71, "RPBE": 17.77}], "agreement": {"margin": 0.2, "all methods": {"on_each_member's_sign": {"agree": 2, "disagree": 0}, "on_each_pair's_order": {"agree": 0, "disagree": 0, "too_close_to_tell": 1}}, "r²SCAN+rVV10 against r²SCAN": {"on_each_member's_sign": {"agree": 2, "disagree": 0}, "on_each_pair's_order": {"agree": 0, "disagree": 0, "too_close_to_tell": 1}, "mean_difference": -0.245, "mean_absolute_difference_as_percent_of_the_mean_size": 1.4, "mean_absolute_difference_in_changes_between_members_as_percent_of_their_mean_size": null}, "PBEsol against r²SCAN": {"on_each_member's_sign": {"agree": 2, "disagree": 0}, "on_each_pair's_order": {"agree": 0, "disagree": 0, "too_close_to_tell": 1}, "mean_difference": -1.23, "mean_absolute_difference_as_percent_of_the_mean_size": 7.2, "mean_absolute_difference_in_changes_between_members_as_percent_of_their_mean_size": null}, "RPBE against r²SCAN": {"on_each_member's_sign": {"agree": 2, "disagree": 0}, "on_each_pair's_order": {"agree": 0, "disagree": 0, "too_close_to_tell": 1}, "mean_difference": 0.81, "mean_absolute_difference_as_percent_of_the_mean_size": 4.8, "mean_absolute_difference_in_changes_between_members_as_percent_of_their_mean_size": null}}}]}